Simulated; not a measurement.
{"formula": "Y5Ge1.5Sn1.5", "space_group": "P6_3/mcm", "property": "random alloy", "of": {"alloy": "Y5(Ge1-xSnx)3", "x": 0.5}, "method": {"name": "r²SCAN on a special quasirandom cell of 64 atoms, at 0 K and without the entropy of mixing", "program": "The DFT code, and icet 4.0 for the arrangement", "known_error": "We have no test on such alloys, and in our tests on eight alloys of two metals, the mixing energy missed the measured or fitted one by 17 meV per atom on average, and by 48 in Cu–Au."}, "notes": ["r²SCAN puts grey tin, the reference for Sn, about 0.1 eV per atom too far below white tin, the metal (against the real difference in Mehl et al., arXiv:2010.07168). So a metal's formation energy can be about 0.1 eV too high for each Sn atom, as our fit to measured intermetallics also finds, with a wide scatter. That changes its energy above the hull only where elemental Sn is a competing phase."], "values": {"mixing_energy_meV_per_atom": 16.0, "interaction_parameter_eV_per_shared_site": 0.171, "formation_energy_eV_per_atom": -0.881, "net_spin_moment_μB_per_atom": 0.05, "density_g_per_cm3": 5.64, "volume_Å3_per_atom": 26.93, "volume_above_vegards_law_percent": 0.2}, "structure": {"cell": {"a": 8.732, "c": 6.525}, "sites": [["Y", "4d", "1/3", "2/3", 0], ["Y", "6g", 0.2414, 0, 0.25], [{"Ge": 0.5, "Sn": 0.5}, "6g", 0.6064, 0, 0.25]], "relaxed_in": "r²SCAN", "starting_structure": "one between the relaxed Y5Ge3 and Y5Sn3, both begun in the structure of Y5Ge3, which is a calculated one from the Materials Project"}, "ground_state": {"method": "r²SCAN", "program": "dft", "energy_above_hull_meV_per_atom": 16}, "notes_on_the_results": {"notes": ["The mixing energy takes the end members on the cell's own k-points, and would be 16.0 meV per atom with them on their usual meshes. In our tests on small cells of metals, the k-points left errors of up to 4 meV per atom in the mixing energy.", "The cell's spins were started in the ferromagnetic order that was found for Y5Sn3. No other start was tried, so a lower state may exist, and a real alloy's spins may be disordered. The mixing energy is taken from each end member's own lowest state, which for Y5Ge3 has no moments.", "The structure is the supercell's average, in Y5Ge3's symmetry, and the atoms lie up to 0.18 Å from its sites. A learned potential took the relaxation's first steps, and DFT finished it.", "The formation energy is relative to hcp Y (ferromagnetic in r²SCAN, unlike the real metal; the moments lower that metal by about 40 meV per Y atom), diamond Ge and grey Sn."]}, "run_times": {"this_property": ["r²SCAN single point, 11 runs: from 9 s (16 atoms, 150 k-points, light settings) to 6.8 min (32 atoms, 75 k-points, spin-polarised, light settings) on 4 vCPUs, summing to 13 min.", "r²SCAN relaxation (16 atoms, 150 k-points, 4 steps): 14 s on 4 vCPUs (AMD EPYC 9R45).", "r²SCAN single point with band energies (16 atoms, 150 k-points, bands at 68 k-points): 26 s on 4 vCPUs (Intel Xeon 6975P-C).", "The learned potential PET-MAD, first guess at the structure, which DFT may not use (16 atoms): 13 s on 4 vCPUs (AMD EPYC).", "r²SCAN single point, 7 runs (16 atoms): from 13 s (96 k-points, light settings) to 41 s (96 k-points, spin-polarised, light settings) on 4 vCPUs (AMD EPYC), summing to 3.7 min.", "r²SCAN single point, 7 runs: from 9 s (16 atoms, 288 k-points) to 4.4 min (16 atoms, 288 k-points, spin-polarised) on 16 vCPUs (AMD EPYC), summing to 11 min.", "r²SCAN single point (64 atoms, 72 k-points, spin-polarised): 12 min on 32 vCPUs (AMD EPYC).", "r²SCAN relaxation, 2 runs (4 steps): 14 s (16 atoms, 150 k-points) and 16 min (64 atoms, 32 k-points, spin-polarised) on 16 vCPUs (AMD EPYC).", "r²SCAN single point with band energies (16 atoms, 288 k-points, bands at 68 k-points, spin-polarised): 59 s on 16 vCPUs (AMD EPYC).", "The learned potential PET-OMat, relaxations of the shaken end members, with the choice of their supercell (64 atoms): 23 s on 4 vCPUs (AMD EPYC).", "icet and the learned potential PET-OMat, search for a special quasirandom structure, and its relaxation to start DFT from (64 atoms): 24 s on 4 vCPUs (AMD EPYC).", "Together these used 15 vCPU-hours.", "Its runs, timed or not, include those on its pure end members."]}}